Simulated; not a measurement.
{"formula": "Sc8Fe2Zn", "space_group": "Imm2", "property": "magnetic moments under pressure", "method": {"name": "r²SCAN, from cells of slightly less and more volume with the shape and atoms relaxed, at 0 K", "program": "dft", "known_error": "In our tests of r²SCAN on three strongly magnetic metals, the net moment's fall with pressure was within 12% of the measured one in two of them, but three times too small in YFe₂, and in 29 crystals whose d ln m/d ln V was 1 or more, another meta-GGA found no magnetic order in half, and typically differed by a factor of two in the rest."}, "notes": ["The remaining notes are on the crystal's structure and ground state.", "r²SCAN puts the magnetic metals Cr, Fe and Co too low in energy beside many of their compounds, so one that has been made can seem unstable, most of all where that element is among its competing phases.", "r²SCAN can give a metal moments that are too large, or that the real one lacks, and can choose the wrong order."], "caution": "Some of these results are doubtful; see the notes after them.", "structure": {"cell": {"a": 4.789, "b": 14.56, "c": 6.493}, "sites": [["Sc", "2a", 0, 0, 0], ["Sc", "2b", 0, 0.5, 0.2086], ["Sc", "4d", 0, 0.1607, 0.6242], ["Sc", "4d", 0, 0.2104, 0.0937], ["Sc", "4d", 0, 0.3881, 0.7813], ["Fe", "4d", 0, 0.3354, 0.3994], ["Zn", "2a", 0, 0, 0.4133]], "relaxed_in": "r²SCAN", "starting_structure": "a calculated one from the Alexandria database"}, "values": {"log_moment_slope_with_log_volume": 1.3, "hydrostatic_bulk_modulus_GPa": 64.6}, "ground_state": {"method": "r²SCAN", "program": "dft", "energy_above_hull_meV_per_atom": 79, "magnetic_order": "antiferromagnetic"}, "notes_on_the_results": {"notes": ["With 2% less and more volume (steps of 0.02 in ln V), and the shape and atoms relaxed, in the same magnetic order, the pressure changes by +1.33 and −1.25 GPa, which is a bulk modulus of 64.6 GPa. Each 1% of volume changes a by 0.31%, b by 0.33% and c by 0.36%.", "The integral of the spin density's size, which is 0.68 μB per atom, changes by −2.68% when squeezed and by +2.52% when stretched, so d ln m/d ln V is 1.30.", "Its elastic constants didn't settle whether the structure is mechanically stable, and these results are for it with its symmetry kept."]}, "run_times": {"this_property": ["r²SCAN relaxation in a fixed cell, 8 runs (22 atoms, 216 k-points, spin-polarised): from 85 s to 4.0 min (both of those: 3 steps) on 16 vCPUs, summing to 17 min."]}}